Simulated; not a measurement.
{"material": "amorphous SiO₂/largely crystalline HfO₂ with an oxide layer of 75% La and 25% Al", "family": "dipole layers between amorphous silica and largely crystalline hafnia", "design": {"dopant": "La", "codopant": "Al", "share": 25}, "added_cations_1e14_per_cm2": {"Al": 1.81, "La": 5.44}, "method": "Learned potentials made this structure. NEP89 quenched the two films, and PET-MAD relaxed them, and then, with every mass set to 25 u, melted the middle of the stack at 5000 K, held it at 3200 K for 4.5 ps, cooled it to 1400 K in 9 ps and then to 100 K, and relaxed it. r²SCAN at 500 eV (PAW, Γ point, dipole correction) then relaxed it for up to 12 steps, towards 0.12 eV/Å. Atoms tagged 0 stayed where the potentials put them, and those tagged 2 moved as one body. The undoped stacks' and crystalline oxides' values were calculated beforehand in the DFT code, with the same PAW files. A threshold shift is the vacuum step of a blank, which is the same stack with a layer of HfO₂, less this stack's.", "check_against_measurements": "This method missed its check: for six elements, differences between mean shifts were 0.32 V off, where 0.25 was allowed and predicting no change gives 0.44. That supports a large change's direction, and not its size. The other quantities are unchecked. Measured with Al alone, in other stacks: +40 mV for each 10¹⁴/cm² (Suarez-Segovia et al., IEEE Electron Device Letters), and +0.12 V for 0.56 nm of its oxide (Zheng et al., IEEE Transactions on Electron Devices, 2022).", "limits": "There is no silicon channel, gate metal or fixed charge, and the layer was put at the interface by hand. The potentials have no explicit long-range electrostatics. PET-MAD's energies favour large dipoles more than r²SCAN's do, so it probably exaggerates differences between layers. The slab's free faces can set its gap. The melt's height is fixed by an assumed volume for each oxide, which the added thickness mostly repeats.", "note": "This is one small glass. Its step scatters from glass to glass by 0.6 to 1.2 V, depending on the layer, so only the mean of many is a prediction. A state's shares are as the DFT code divides it among the atoms, and another division would give other shares.", "zero_of_the_shifts": "The blank only adds HfO₂ to HfO₂, which should shift nothing, yet its vacuum step lies 0.26 ± 0.05 V from that of the stack with no layer, for an unknown cause. So the zero of these shifts is unsure by about that much, and those from the blank were mostly more negative than the measured ones.", "threshold_shift_of_all_cells_V": {"mean": -0.486, "standard_error": 0.073, "cells": 128, "mean_from_the_stack_with_no_layer": -0.221}, "r2SCAN": {"vacuum_step_hafnia_less_silica_eV": -0.529, "slab_gap_eV": 4.286, "highest_filled_state_shares": {"O": 0.9, "Si": 0.0, "Hf": 0.02, "La": 0.07, "Al": 0.0}, "lowest_empty_state_shares": {"O": 0.58, "Si": 0.11, "Hf": 0.18, "La": 0.12, "Al": 0.01}, "threshold_shift_V": -1.326, "largest_force_left_eV_per_angstrom": 0.14, "dopants": {"Al": {"effective_coordination_number": 4.3, "oxygen_bond_angstrom": 1.806, "share_of_its_oxygens_on_Si": 0.22, "share_of_its_oxygens_on_Hf": 0.56}, "La": {"effective_coordination_number": 5.14, "oxygen_bond_angstrom": 2.398, "share_of_its_oxygens_on_Si": 0.33, "share_of_its_oxygens_on_Hf": 0.58}}, "Si_O_Si_bridges": 44, "oxygens_on_one_Si": 8, "O_O_bonds": 0}, "structure_from_the_learned_potentials": {"cell_angstrom": [10.5, 10.5, 29.0], "elements": "O O O O O O O O O O Si O O Si O Si O Si Si Si O O Si O Si Si O O O O O O O O O Si Si Si Si O O O O Si Si Si Si O O O O O O Si O Si Si Si O Si Si O O O Si O O O O O O O Hf O O Hf O O O Hf Hf O Hf O Hf Hf Hf Hf O Hf O O Hf O O O Hf Hf Hf O O O O O O O O O O O O Hf Hf O Hf Hf O O O Hf O O Hf O O O O O Hf O O O O O O Hf O O Hf O O O O Hf O O La O Al Al O O O O O La O O O O La La La La", "tags": "00000010100110011001011100111000000101111111001101010010101110101011111111121122221111221121212211222221111222121122121111112121212212212211222211111111111111111111", "positions_angstrom": [[5.554, 1.892, 6.201], [6.562, 4.452, 5.692], [10.26, 9.547, 7.638], [0.335, 1.472, 8.757], [4.855, 10.169, 7.565], [3.696, 0.195, 5.224], [8.5, 5.629, 11.74], [0.95, 10.071, 5.311], [1.725, 8.613, 12.252], [6.982, 8.707, 7.666], [5.445, 3.518, 6.495], [3.539, 7.593, 13.81], [4.622, 0.962, 11.533], [2.313, 3.588, 6.128], [0.058, 5.784, 7.904], [3.659, 6.947, 9.6], [2.395, 5.859, 12.159], [0.138, 5.9, 6.289], [1.889, 1.726, 8.36], [2.884, 7.439, 12.36], [4.656, 7.613, 8.47], [2.117, 6.994, 9.047], [2.613, 4.021, 15.988], [8.047, 3.741, 9.536], [2.177, 0.62, 5.685], [10.296, 10.442, 8.967], [6.736, 3.761, 11.852], [1.984, 0.813, 11.938], [6.719, 1.71, 10.2], [8.821, 9.131, 5.608], [3.919, 3.954, 6.037], [5.776, 3.847, 8.085], [0.394, 7.495, 5.939], [2.238, 0.575, 7.293], [6.264, 9.827, 5.425], [6.035, 0.418, 10.86], [7.304, 8.705, 6.053], [3.185, 1.66, 11.171], [0.782, 6.07, 9.348], [10.02, 7.05, 13.362], [8.921, 10.341, 9.841], [6.424, 5.671, 10.124], [3.802, 7.746, 11.025], [2.659, 4.741, 10.981], [7.601, 5.665, 6.135], [6.919, 4.729, 8.889], [8.671, 9.842, 11.386], [6.312, 1.846, 15.884], [7.612, 5.646, 7.757], [3.825, 5.353, 10.013], [9.173, 5.46, 5.688], [10.081, 10.194, 12.236], [2.057, 3.175, 7.676], [10.387, 9.056, 6.095], [0.928, 9.807, 9.998], [5.102, 0.3, 6.081], [6.888, 5.419, 11.695], [5.566, 8.991, 8.431], [1.3, 4.674, 10.078], [1.105, 9.937, 11.599], [7.74, 2.831, 10.848], [7.103, 7.134, 5.598], [6.177, 6.226, 12.856], [1.957, 2.213, 5.262], [9.464, 6.919, 11.856], [1.336, 4.87, 5.778], [5.77, 9.649, 9.898], [8.528, 8.249, 11.546], [3.005, 3.248, 11.6], [10.421, 6.826, 10.504], [2.923, 1.59, 9.59], [7.211, 10.413, 11.923], [3.048, 0.218, 19.626], [2.934, 9.504, 17.743], [10.055, 1.585, 18.176], [1.316, 7.11, 22.243], [6.837, 1.571, 18.295], [8.406, 1.542, 20.193], [8.315, 5.744, 23.719], [10.066, 4.445, 23.348], [4.818, 1.861, 22.246], [4.818, 5.742, 23.715], [10.069, 5.506, 19.674], [10.047, 9.326, 17.728], [1.172, 2.869, 18.569], [8.344, 8.0, 18.139], [6.564, 9.694, 23.345], [6.568, 4.448, 23.346], [1.276, 9.552, 19.7], [6.5, 0.188, 19.635], [6.564, 8.221, 21.953], [1.308, 1.582, 20.142], [1.315, 1.859, 22.247], [1.362, 4.313, 19.945], [1.314, 8.55, 23.768], [8.314, 0.492, 23.722], [4.804, 8.063, 18.23], [10.011, 0.126, 19.585], [10.064, 9.696, 23.346], [3.067, 2.971, 21.962], [10.066, 2.971, 21.96], [8.313, 8.551, 23.765], [4.819, 3.301, 23.772], [2.594, 4.158, 17.665], [1.252, 6.868, 20.038], [4.806, 6.856, 20.096], [8.373, 6.839, 19.991], [4.812, 0.492, 23.718], [10.066, 8.221, 21.956], [3.066, 8.222, 21.956], [2.748, 1.523, 18.038], [8.315, 7.109, 22.241], [3.086, 5.505, 19.656], [10.084, 6.776, 18.046], [4.815, 7.11, 22.241], [3.067, 4.445, 23.348], [6.95, 4.218, 17.97], [1.316, 5.74, 23.716], [8.373, 7.551, 16.097], [6.578, 5.471, 19.609], [1.312, 0.383, 15.079], [3.056, 6.91, 18.224], [1.298, 8.07, 18.192], [1.103, 3.926, 15.434], [8.316, 3.302, 23.772], [4.635, 7.62, 16.225], [10.063, 5.692, 21.76], [4.77, 4.412, 19.504], [8.316, 1.859, 22.248], [4.756, 1.512, 20.04], [1.315, 3.299, 23.776], [3.058, 0.443, 21.761], [6.536, 6.956, 18.203], [3.066, 5.694, 21.762], [10.061, 0.443, 21.763], [2.895, 0.521, 16.196], [4.815, 8.55, 23.769], [6.563, 0.444, 21.762], [8.382, 2.902, 18.632], [6.4, 9.543, 17.636], [1.313, 0.491, 23.72], [6.567, 5.694, 21.758], [6.568, 2.972, 21.959], [3.064, 9.697, 23.346], [9.23, 1.223, 14.625], [4.753, 9.526, 19.677], [9.993, 5.808, 15.51], [3.379, 5.305, 15.441], [3.117, 7.052, 15.493], [6.238, 0.093, 16.108], [8.345, 4.3, 20.074], [8.251, 9.528, 19.593], [10.042, 4.104, 18.096], [1.497, 7.549, 16.095], [3.357, 2.58, 15.731], [6.262, 7.758, 14.625], [4.571, 10.339, 15.552], [7.295, 9.779, 14.954], [9.042, 4.018, 14.486], [8.879, 2.307, 11.823], [5.032, 2.896, 17.717], [0.271, 2.416, 13.752], [9.74, 9.605, 15.205], [7.412, 2.532, 14.081]]}, "structure_after_r2SCAN": {"cell_angstrom": [10.5, 10.5, 29.0], "elements": "O O O O O O O O O O Si O O Si O Si O Si Si Si O O Si O Si Si O O O O O O O O O Si Si Si Si O O O O Si Si Si Si O O O O O O Si O Si Si Si O Si Si O O O Si O O O O O O O Hf O O Hf O O O Hf Hf O Hf O Hf Hf Hf Hf O Hf O O Hf O O O Hf Hf Hf O O O O O O O O O O O O Hf Hf O Hf Hf O O O Hf O O Hf O O O O O Hf O O O O O O Hf O O Hf O O O O Hf O O La O Al Al O O O O O La O O O O La La La La", "tags": "00000010100110011001011100111000000101111111001101010010101110101011111111121122221111221121212211222221111222121122121111112121212212212211222211111111111111111111", "positions_angstrom": [[5.554, 1.892, 6.201], [6.562, 4.452, 5.692], [10.26, 9.547, 7.638], [0.335, 1.472, 8.757], [4.855, 10.169, 7.565], [3.696, 0.195, 5.224], [8.484, 5.623, 11.667], [0.95, 10.071, 5.311], [1.704, 8.537, 12.146], [6.982, 8.707, 7.666], [5.445, 3.518, 6.495], [3.446, 7.446, 13.723], [4.643, 0.975, 11.508], [2.313, 3.588, 6.128], [0.058, 5.784, 7.904], [3.66, 6.901, 9.562], [2.32, 5.804, 12.055], [0.138, 5.9, 6.289], [1.889, 1.726, 8.36], [2.831, 7.358, 12.265], [4.656, 7.613, 8.47], [2.116, 6.974, 9.026], [2.447, 3.577, 15.642], [8.082, 3.727, 9.438], [2.177, 0.62, 5.685], [10.296, 10.442, 8.967], [6.814, 3.655, 11.75], [2.005, 0.741, 11.877], [6.702, 1.677, 10.055], [8.821, 9.131, 5.608], [3.919, 3.954, 6.037], [5.776, 3.847, 8.085], [0.394, 7.495, 5.939], [2.238, 0.575, 7.293], [6.264, 9.827, 5.425], [6.028, 0.428, 10.792], [7.304, 8.705, 6.053], [3.188, 1.631, 11.141], [0.777, 6.062, 9.329], [9.976, 7.084, 13.241], [8.895, 10.327, 9.771], [6.398, 5.626, 10.123], [3.814, 7.678, 10.992], [2.629, 4.685, 10.904], [7.601, 5.665, 6.135], [6.919, 4.729, 8.889], [8.653, 9.855, 11.313], [6.049, 1.649, 15.511], [7.612, 5.646, 7.757], [3.799, 5.295, 9.939], [9.173, 5.46, 5.688], [10.084, 10.138, 12.142], [2.057, 3.175, 7.676], [10.387, 9.056, 6.095], [0.938, 9.777, 9.943], [5.102, 0.3, 6.081], [6.888, 5.322, 11.678], [5.566, 8.991, 8.431], [1.264, 4.638, 10.012], [1.112, 9.877, 11.54], [7.779, 2.76, 10.697], [7.103, 7.134, 5.598], [6.122, 6.082, 12.817], [1.957, 2.213, 5.262], [9.403, 6.94, 11.751], [1.336, 4.87, 5.778], [5.755, 9.616, 9.906], [8.457, 8.264, 11.447], [2.97, 3.207, 11.552], [10.389, 6.843, 10.434], [2.948, 1.558, 9.559], [7.208, 10.463, 11.872], [2.862, -0.332, 19.214], [2.765, 8.983, 17.381], [9.879, 1.036, 17.762], [1.127, 6.544, 21.826], [6.721, 0.822, 17.669], [8.135, 1.001, 19.74], [8.126, 5.178, 23.302], [9.877, 3.879, 22.931], [4.629, 1.295, 21.829], [4.629, 5.175, 23.298], [9.867, 4.952, 19.264], [9.888, 8.805, 17.423], [0.984, 2.337, 18.137], [8.116, 7.498, 17.8], [6.375, 9.128, 22.928], [6.379, 3.882, 22.929], [1.118, 9.01, 19.347], [6.334, -0.398, 19.242], [6.375, 7.655, 21.536], [1.111, 1.044, 19.713], [1.126, 1.293, 21.831], [1.157, 3.753, 19.526], [1.125, 7.984, 23.352], [8.125, -0.074, 23.306], [4.655, 7.496, 17.947], [9.852, -0.418, 19.184], [9.875, 9.129, 22.929], [2.878, 2.404, 21.545], [9.877, 2.405, 21.543], [8.124, 7.984, 23.348], [4.63, 2.735, 23.356], [2.494, 3.661, 17.323], [1.055, 6.304, 19.64], [4.628, 6.293, 19.71], [8.187, 6.276, 19.616], [4.623, -0.074, 23.301], [9.877, 7.655, 21.539], [2.877, 7.656, 21.539], [2.567, 1.001, 17.637], [8.126, 6.543, 21.824], [2.883, 4.94, 19.252], [9.881, 6.243, 17.654], [4.626, 6.543, 21.825], [2.878, 3.879, 22.931], [6.742, 3.617, 17.613], [1.127, 5.174, 23.3], [8.165, 7.173, 15.762], [6.406, 4.89, 19.231], [1.267, -0.15, 14.713], [2.87, 6.376, 17.869], [1.115, 7.527, 17.846], [0.893, 3.545, 15.242], [8.127, 2.736, 23.356], [4.478, 7.076, 15.991], [9.874, 5.126, 21.344], [4.586, 3.869, 19.163], [8.127, 1.292, 21.831], [4.637, 0.976, 19.563], [1.126, 2.733, 23.359], [2.869, -0.123, 21.345], [6.374, 6.35, 17.838], [2.877, 5.128, 21.345], [9.872, -0.123, 21.346], [2.818, 0.013, 15.835], [4.626, 7.983, 23.352], [6.374, -0.123, 21.345], [8.2, 2.348, 18.195], [6.291, 8.879, 17.374], [1.124, -0.076, 23.303], [6.378, 5.127, 21.342], [6.379, 2.406, 21.542], [2.875, 9.13, 22.93], [9.197, 0.952, 14.444], [4.564, 8.985, 19.357], [9.785, 5.469, 15.185], [3.187, 4.846, 15.03], [2.97, 6.579, 15.243], [6.268, -0.084, 16.062], [8.17, 3.723, 19.667], [8.1, 8.982, 19.284], [9.828, 3.55, 17.7], [1.328, 7.04, 15.787], [3.106, 2.108, 15.329], [6.068, 7.698, 14.522], [4.637, 9.941, 15.453], [7.309, 9.661, 14.868], [8.911, 3.7, 14.135], [8.946, 2.13, 11.559], [4.782, 2.381, 17.387], [0.169, 2.134, 13.496], [9.665, 9.232, 14.936], [7.304, 2.103, 13.822]]}, "run_times": ["melt and quench of 2 cells with the learned potential PET-MAD, 64 runs (164 atoms): 2,437 to 4,564 s each on 4 vCPUs (AMD EPYC, Intel Xeon).", "r²SCAN relaxation, 128 runs (164 atoms): 139 to 1,220 s each on 16 vCPUs (AMD EPYC, Intel Xeon).", "HSE06 single point, 4 runs (164 atoms): 522 to 1,167 s each on 16 vCPUs (AMD EPYC, Intel Xeon)."]}